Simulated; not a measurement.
{"formula": "Hf5O2N5", "space_group": "C2/m", "property": "plasma frequency and Fermi velocity", "method": {"name": "r²SCAN", "program": "Our DFT code and BoltzTraP2 26.3.1", "known_error": "In our tests on 28 metals, its plasma frequencies missed the measured ones by 13% in the median and were mostly too high, most of all in the magnets Fe and FeSn, at 1.7 and 2.6 times the measured."}, "notes": ["BoltzTraP2 interpolated the bands from 473 irreducible k-points. The sums over the Fermi surface are at 300 K, without spin–orbit coupling. The plasma frequency is Drude's, unscreened. All electrons are taken to have one mean free path λ, which isn't calculated. Correlations that make electrons heavier are left out."], "values": {"plasma_frequency_eV": 2.99, "rms_fermi_velocity_1e5_m_per_s": 7.2, "resistivity_times_mean_free_path_1e-16_ohm_m2": 40.3, "lowest_plasma_frequency_eV": 1.48, "highest_plasma_frequency_eV": 4.51, "resistivity_times_mean_free_path_along_best_axis_1e-16_ohm_m2": 18.2, "resistivity_times_mean_free_path_along_worst_axis_1e-16_ohm_m2": 149}, "structure": {"cell": {"a": 10.386, "b": 3.06, "c": 9.094, "beta": 105.5}, "sites": [["Hf", "2a", 0, 0, 0], ["Hf", "4i", 0.1126, 0, 0.4234], ["Hf", "4i", 0.2965, 0, 0.1903], ["O", "4i", 0.045, 0, 0.7872], ["N", "2d", 0, 0.5, 0.5], ["N", "4i", 0.2626, 0, 0.6469], ["N", "4i", 0.3436, 0, 0.9471]], "relaxed_in": "r²SCAN", "starting_structure": "a calculated one from the Materials Project"}, "ground_state": {"method": "r²SCAN", "program": "our DFT code", "energy_above_hull_meV_per_atom": 60, "magnetic_order": "none"}, "notes_on_the_results": {"notes": ["The plasma frequency is 4.51 eV along b, 2.06 at 18° from c and 1.48 at 18° from the normal to the bc plane, with a root mean square of 2.99. On their own k-mesh, these sums have 0.076 states per eV and atom at the Fermi level.", "The resistivity times λ is 18.2 × 10⁻¹⁶ Ω m² along b, 78.3 at 16° from c and 149 at 16° from the normal to the bc plane, with a harmonic mean of 40.3.", "The remaining notes are on the crystal's structure and ground state.", "An estimate puts this formula's other structure higher. It rests on a stored DFT result in VASP's r²SCAN, shifted by a fit to the scale of our DFT code's r²SCAN. Only the shift depends on a structure that a learned potential relaxed."]}, "run_times": {"this_property": ["Our DFT code, r²SCAN single point with band energies, 3 runs (12 atoms, 400 k-points): from 13 s (bands at 157 k-points) to 25 s (bands at 473 k-points) on 16 vCPUs (AMD EPYC), summing to 53 s.", "BoltzTraP2, band interpolation and Boltzmann transport, 2 runs (12 atoms, 2 bands): 3 s (157 irreducible k-points) and 4 s (473 irreducible k-points) on 4 vCPUs (AMD EPYC).", "Together these used 15 vCPU-minutes."]}}